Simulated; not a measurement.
{"material": "amorphous GeO₂", "defect": "interstitial N", "method": "These results are calculated by density functional theory, in the hybrid HSE06 unless a key names another functional. The film is modelled by 6 periodic cells, with no surface, which were chosen from 11 for a low energy and a wide gap. First the learned potential PET-MAD-S 1.6 quenched them from the melt at about 60 K/ps, with springs to keep hot anions from pairing. r²SCAN then aged each by keeping whichever of over 100 local disturbances lowered it, and r²SCAN+rVV10 relaxed it to zero stress. Plain r²SCAN then relaxed its atoms once more. Each site is a random hollow of a cell. The film only relaxes about the defect, and isn't melted or annealed with it, so an impurity that was there during growth may be bonded otherwise. The search can move the defect by a bond or more, and to another place at each charge. Our plane-wave PAW DFT code relaxed each charge at fixed volume and spin, first in r²SCAN (500 eV) from distorted starts and from the neighbouring charges' structures, and then in HSE06 (450 eV) from the best of those, at the k-point (¼, ¼, ¼), with Γ too for the band edges. Spin–orbit coupling and zero-point motion are left out. Charged cells have Kumagai and Oba's correction, and vertical levels that of Gake et al., both in our own code, with the film's dielectric constants from perturbation theory in r²SCAN, at Γ in one to three of its cells.", "known_error": "In our tests, mostly on vacancies, H and main-group guests in oxides and nitrides, a site's thermodynamic level in HSE06 moved by 0.05 eV in VASP at the same structures (root mean square), by 0.2 in a cell four times as large, and by 0.2 with 60% more starts, which moved a mean of six sites by 0.1. Most hardly moved, and a few by 1 eV or more. Those starts moved HSE06's vertical levels by 0.4 eV, and formation energies in both HSE06 and r²SCAN by 0.2, apart from two sites in Si₃N₄. Where we compared them, HSE06's gaps of such cells lay from about 1.5 eV under measured ones (SiO₂ and AlN) to about 1 over (Nb₂O₅), so whether a level near an edge is in a real film's gap isn't settled.", "check_against_measurements": "In HSE06, eleven vertical levels in amorphous oxides were 0.9 eV from measured absorption, photoemission and detrapping energies (root mean square), which misses our bar of 0.6, though an absorption also has the attraction that these leave out. The error in a change was 1.2 eV, against 2.1 for predicting none. HSE06's thermodynamic levels in two silicate glasses failed against redox potentials in melts: under 80% of pairs were in order, and changes were worse than predicting none. A melt compensates each charge and these cells don't, and the errors follow the defect's charge, by about 1 eV for each unit.", "definitions": "A level is the Fermi level at which two relaxed charges are equal in energy, whatever barrier lies between them. A vertical level keeps the atoms of its first charge, and has no attraction between electron and hole. Each method's edges are its own highest filled and lowest empty levels of the same cell with nothing added. They can be tail states, and they and the film's own traps can lie on the miscoordinated atoms that a fast quench leaves. U is the level at which a charge gains an electron less that at which it loses one. It is given only at sites where every carrier is on or beside the defect, so its mean needn't be the difference of the mean levels. A carrier counts as spread if under about half of it lies in a sphere of 15 atoms' volume. So small a cell can't hold a shallow, hydrogen-like state. A state with no unpaired electron is spin-restricted. Each method has its own state of each charge, which is the lowest that it found, except that one with a spread carrier has to be 0.7 eV lower to count, and one with a carrier trapped elsewhere 0.5 eV. Charges that weren't tried can be lower, as the film itself can trap further carriers. A bond is any contact within 0.45 Å of the covalent radii's sum that no third atom bridges at over 80°. Formation energies have the Fermi level at the method's own valence edge, and exchange atoms with N₂ molecules. They leave out what the glass itself gained, where undoing the defect shows a gain. An atom's spin or share is that in its Voronoi cell.", "charges_tried": ["+1", "0", "−1", "−2"], "charges_left_out_as_too_large_for_the_cell": ["−3"], "site": "4 of 6", "place_angstrom": [6.97, 5.29, 3.76], "the_host_cells_atoms_by_number_of_bonds_in_r2scan": {"Ge": {"4": 35, "5": 1}, "O": {"2": 71, "3": 1}}, "structure_before_relaxing_made_from_the_r2scan_host": {"lattice_angstrom": [[11.869, 0.055, -0.05], [0.055, 12.059, -0.165], [-0.05, -0.165, 12.231]], "positions_angstrom": {"Ge1": [2.55, 2.88, 2.69], "Ge2": [0.16, 8.13, 9.55], "Ge3": [2.22, 9.86, 6.77], "Ge4": [2.23, 8.12, 4.3], "Ge5": [9.19, 2.96, 6.04], "Ge6": [11.21, 7.44, 3.66], "Ge7": [11.16, 3.97, 8.07], "Ge8": [5.9, 1.23, 11.0], "Ge9": [8.82, 8.25, 9.52], "Ge10": [4.68, 5.85, 8.45], "Ge11": [6.89, 10.37, 10.67], "Ge12": [6.5, 4.24, 6.69], "Ge13": [1.86, 4.73, -0.04], "Ge14": [11.54, 9.73, 1.49], "Ge15": [11.7, 7.22, 0.14], "Ge16": [7.9, 3.45, 0.23], "Ge17": [6.11, 8.48, 0.77], "Ge18": [5.13, 2.55, 4.39], "Ge19": [2.1, 11.96, 1.6], "Ge20": [2.7, 9.53, 9.87], "Ge21": [6.92, 7.27, 6.94], "Ge22": [1.34, 5.29, 4.46], "Ge23": [8.05, 2.07, 3.3], "Ge24": [4.08, 11.91, 5.46], "Ge25": [1.48, 6.04, 7.77], "Ge26": [4.33, 10.14, 2.8], "Ge27": [8.66, 8.74, 4.87], "Ge28": [9.0, 0.45, 7.82], "Ge29": [9.6, 11.22, 3.54], "Ge30": [2.97, 0.39, 11.22], "Ge31": [4.07, 6.73, 11.26], "Ge32": [6.05, 11.85, 8.08], "Ge33": [10.84, 10.35, 6.32], "Ge34": [8.56, 6.64, -0.04], "Ge35": [0.94, 2.29, 9.94], "Ge36": [9.85, 2.2, 10.27], "O37": [4.37, 1.22, 11.84], "O38": [3.28, 5.21, 11.53], "O39": [9.49, 7.68, 3.72], "O40": [2.87, 8.48, 5.87], "O41": [5.21, 7.05, 7.27], "O42": [9.08, 0.69, 3.06], "O43": [11.48, 9.03, -0.09], "O44": [8.48, 9.67, 10.5], "O45": [2.34, 1.27, 9.86], "O46": [1.59, 5.37, 6.18], "O47": [4.82, 11.51, 6.96], "O48": [8.25, 10.3, 4.19], "O49": [10.06, 11.11, 7.69], "O50": [2.01, 1.22, 2.9], "O51": [0.86, 10.82, 2.06], "O52": [10.17, 6.46, 0.57], "O53": [7.54, 5.65, 6.63], "O54": [7.71, 5.16, 0.26], "O55": [5.86, 9.32, 11.59], "O56": [7.14, 8.13, 5.43], "O57": [6.97, 11.96, 11.39], "O58": [2.97, 5.57, 8.55], "O59": [11.41, 1.43, 10.43], "O60": [11.81, 8.03, 2.08], "O61": [10.42, 8.44, 8.9], "O62": [5.25, 6.39, 10.01], "O63": [7.65, 2.96, 6.9], "O64": [6.16, 10.44, 9.09], "O65": [4.88, 11.04, 4.17], "O66": [0.99, 5.97, 0.82], "O67": [6.55, 1.58, 4.04], "O68": [5.6, 1.16, 9.27], "O69": [3.53, 10.83, 10.68], "O70": [0.2, 6.82, 10.7], "O71": [10.42, 4.11, 6.49], "O72": [7.63, 2.86, 1.83], "O73": [0.49, 8.37, 4.62], "O74": [2.22, 3.44, 1.09], "O75": [8.57, 6.8, 10.47], "O76": [0.52, 10.03, 7.06], "O77": [4.27, 3.02, 2.95], "O78": [3.05, 8.03, 10.7], "O79": [5.58, 4.02, 5.22], "O80": [4.06, 1.57, 5.38], "O81": [1.22, 7.71, 8.17], "O82": [4.9, 7.24, 0.55], "O83": [5.77, 9.34, 2.24], "O84": [9.91, 8.88, 6.08], "O85": [9.36, 2.65, 11.87], "O86": [0.59, 2.75, 8.27], "O87": [3.69, 11.22, 1.59], "O88": [1.74, 0.5, 0.17], "O89": [1.66, 3.67, 3.96], "O90": [2.48, 11.26, 5.71], "O91": [5.43, 4.32, 8.06], "O92": [10.85, 11.23, 4.78], "O93": [9.81, 1.43, 6.62], "O94": [7.74, 8.15, 8.17], "O95": [8.78, 1.07, 9.45], "O96": [2.99, 9.04, 3.05], "O97": [2.46, 6.46, 3.79], "O98": [8.94, 3.17, 4.34], "O99": [7.73, 7.87, 0.89], "O100": [10.05, 10.32, 2.1], "O101": [0.96, 9.63, 10.01], "O102": [9.92, 3.64, 9.26], "O103": [11.85, 5.51, 8.38], "O104": [7.47, 12.08, 7.09], "O105": [0.98, 3.76, 10.89], "O106": [3.17, 9.77, 8.22], "O107": [11.57, 5.76, 3.92], "O108": [6.6, 2.77, 11.36], "N109": [6.97, 5.29, 3.76]}}, "gap_in_hse06_ev": 5.14, "gap_in_r2scan_ev": 3.87, "levels": [{"charges": "+1/0", "above_valence_edge_in_hse06_ev": 2.05, "below_conduction_edge_in_hse06_ev": 3.09, "above_valence_edge_in_r2scan_ev": 1.14}, {"charges": "0/−1", "above_valence_edge_in_hse06_ev": 3.76, "below_conduction_edge_in_hse06_ev": 1.38, "above_valence_edge_in_r2scan_ev": 2.79}, {"charges": "−1/−2", "above_valence_edge_in_hse06_ev": 6.05, "below_conduction_edge_in_hse06_ev": -0.91, "above_valence_edge_in_r2scan_ev": 4.89, "notes_on_hse06": ["Here it lies above the conduction edge, so charge −2 is at best metastable."]}], "vertical_levels": [{"from_charge": "+1", "to_charge": "0", "above_valence_edge_in_hse06_ev": 3.63, "below_conduction_edge_in_hse06_ev": 1.51}, {"from_charge": "0", "to_charge": "+1", "above_valence_edge_in_hse06_ev": 0.39, "below_conduction_edge_in_hse06_ev": 4.74}, {"from_charge": "0", "to_charge": "−1", "above_valence_edge_in_hse06_ev": 6.25, "below_conduction_edge_in_hse06_ev": -1.11, "notes_on_hse06": ["Here it lies within the conduction band."]}, {"from_charge": "−1", "to_charge": "0", "above_valence_edge_in_hse06_ev": 0.99, "below_conduction_edge_in_hse06_ev": 4.15}, {"from_charge": "−2", "to_charge": "−1", "above_valence_edge_in_hse06_ev": 2.11, "below_conduction_edge_in_hse06_ev": 3.03}], "u_by_charge_in_hse06_ev": {"0": 1.71, "−1": 2.29}, "states_in_hse06": [{"charge": "+1", "unpaired_electrons": 0, "carriers": "on or beside the defect", "lowest_of_the_charges_tried_at_fermi_levels": "below 2.05 eV", "formation_energy_in_hse06_ev": 1.37, "formation_energy_in_r2scan_ev": 2.18, "correction_included_in_hse06_ev": 0.38, "bonds_of_the_added_N": "O at 1.18, Ge at 2.06, Ge at 2.07 Å", "new_bonds_between_anions": ["O79–N109 at 1.18 Å"], "other_minima": [{"uncorrected_energy_over_this_in_hse06_ev": 0.48, "unpaired_electrons": 0, "carriers": "some trapped elsewhere in the film"}], "unpaired_electrons_tried_in_either_method": [0, 2], "starts": {"HSE06": 3, "r²SCAN": 23}, "largest_force_ev_per_angstrom": 0.032, "relaxed_positions_of_atoms_that_moved_over_0.15_angstrom": {"Ge12": [6.66, 4.34, 6.91], "Ge18": [5.1, 2.35, 4.25], "O53": [7.66, 5.74, 6.85], "O77": [4.24, 2.89, 2.86], "O79": [5.37, 5.12, 4.53], "O94": [7.7, 8.28, 8.25], "N109": [5.63, 4.15, 5.13]}}, {"charge": "0", "unpaired_electrons": 1, "carriers": "on or beside the defect", "lowest_of_the_charges_tried_at_fermi_levels": "above 2.05 eV and below 3.76 eV", "formation_energy_in_hse06_ev": 3.42, "formation_energy_in_r2scan_ev": 3.32, "bonds_of_the_added_N": "O at 1.28, Ge at 1.87, Ge at 1.88 Å", "new_bonds_between_anions": ["O79–N109 at 1.28 Å"], "atoms_with_most_spin": [{"atom": "O79", "spin": 0.58, "from_the_added_atom_angstrom": 1.3, "bonds": "N at 1.28 Å"}, {"atom": "N109", "spin": 0.38}], "unpaired_electrons_tried_in_either_method": [1, 3], "starts": {"HSE06": 1, "r²SCAN": 32}, "largest_force_ev_per_angstrom": 0.022, "relaxed_positions_of_atoms_that_moved_over_0.15_angstrom": {"Ge18": [5.08, 2.46, 4.28], "O47": [4.71, 11.74, 7.11], "O50": [1.84, 1.22, 2.88], "O51": [0.96, 10.66, 2.11], "O65": [4.97, 10.86, 4.37], "O77": [4.21, 2.91, 2.85], "O79": [4.59, 4.97, 5.09], "O80": [4.0, 1.45, 5.21], "O87": [3.74, 11.31, 1.83], "O88": [1.75, 0.35, 0.22], "O108": [6.5, 2.79, 11.5], "N109": [5.45, 4.02, 5.24]}}, {"charge": "−1", "unpaired_electrons": 0, "carriers": "on or beside the defect", "lowest_of_the_charges_tried_at_fermi_levels": "above 3.76 eV", "formation_energy_in_hse06_ev": 7.18, "formation_energy_in_r2scan_ev": 6.11, "correction_included_in_hse06_ev": 0.13, "bonds_of_the_added_N": "O at 1.44, Ge at 1.82, Ge at 1.88 Å", "new_bonds_between_anions": ["O99–N109 at 1.43 Å"], "other_minima": [{"uncorrected_energy_over_this_in_hse06_ev": 0.69, "unpaired_electrons": 0}], "unpaired_electrons_tried_in_either_method": [0, 2], "starts": {"HSE06": 2, "r²SCAN": 26}, "largest_force_ev_per_angstrom": 0.041, "relaxed_positions_of_atoms_that_moved_over_0.15_angstrom": {"Ge1": [2.62, 3.06, 2.63], "Ge3": [2.04, 10.18, 6.83], "Ge4": [1.91, 8.16, 4.51], "Ge5": [9.29, 2.76, 6.1], "Ge6": [10.9, 7.49, 4.6], "Ge7": [11.37, 4.04, 7.93], "Ge8": [5.94, 1.13, 11.11], "Ge9": [8.75, 8.15, 9.36], "Ge10": [4.66, 6.08, 8.11], "Ge11": [6.86, 10.25, 10.79], "Ge12": [6.7, 4.31, 6.7], "Ge13": [2.12, 4.66, -0.14], "Ge14": [11.87, 9.63, 2.19], "Ge15": [11.95, 7.02, 0.17], "Ge16": [8.06, 3.37, 0.18], "Ge17": [5.82, 8.41, 1.06], "Ge19": [1.99, 12.14, 1.69], "Ge20": [2.46, 9.6, 9.97], "Ge21": [7.05, 7.3, 6.57], "Ge22": [1.19, 5.35, 4.43], "Ge23": [8.1, 1.92, 3.24], "Ge24": [4.01, 12.05, 5.61], "Ge25": [1.36, 6.32, 7.26], "Ge26": [3.91, 10.19, 2.96], "Ge27": [7.96, 8.28, 3.5], "Ge28": [8.92, 0.25, 7.85], "Ge29": [9.38, 10.96, 3.35], "Ge31": [4.05, 6.8, 11.02], "Ge32": [5.93, 11.75, 8.22], "Ge33": [10.59, 10.09, 6.24], "Ge34": [8.85, 6.51, -0.13], "Ge36": [10.0, 2.15, 10.12], "O37": [4.45, 1.06, 12.01], "O38": [3.3, 5.23, 11.11], "O39": [9.52, 7.53, 3.49], "O40": [2.79, 8.96, 5.81], "O41": [5.34, 7.15, 6.9], "O42": [8.94, 0.45, 2.86], "O43": [12.25, 8.59, 0.87], "O44": [8.38, 9.51, 10.4], "O45": [2.5, 1.35, 9.95], "O46": [1.54, 4.94, 6.08], "O48": [7.94, 10.04, 3.65], "O49": [9.63, 10.71, 7.55], "O50": [2.11, 1.42, 2.94], "O51": [0.67, 11.18, 2.25], "O52": [10.44, 6.23, 0.5], "O53": [7.75, 5.7, 6.54], "O54": [7.89, 5.1, 0.14], "O55": [5.95, 9.34, 11.95], "O56": [7.03, 7.89, 4.94], "O58": [2.97, 5.95, 7.98], "O59": [11.56, 1.39, 10.24], "O60": [12.05, 8.7, 3.73], "O62": [5.16, 6.68, 9.69], "O63": [7.8, 3.0, 7.0], "O64": [6.0, 10.35, 9.27], "O65": [4.56, 11.18, 4.22], "O66": [1.31, 5.88, 0.8], "O67": [6.5, 1.57, 3.84], "O68": [5.53, 1.06, 9.41], "O69": [3.31, 10.8, 10.89], "O71": [10.59, 3.86, 6.38], "O72": [7.96, 2.91, 1.84], "O73": [0.73, 7.39, 5.78], "O74": [2.76, 3.46, 0.94], "O76": [0.32, 10.21, 6.92], "O77": [4.25, 3.26, 3.18], "O79": [5.9, 4.03, 5.17], "O80": [4.28, 1.69, 5.6], "O81": [1.26, 7.83, 8.26], "O82": [4.84, 7.15, 0.36], "O83": [5.17, 9.12, 2.49], "O84": [10.12, 8.44, 5.88], "O85": [9.48, 2.61, 11.71], "O86": [0.86, 2.9, 8.27], "O87": [3.48, 11.24, 1.64], "O88": [1.7, 0.7, 0.25], "O89": [1.39, 3.96, 3.42], "O90": [2.35, 11.71, 5.99], "O91": [5.5, 4.53, 7.94], "O92": [10.4, 11.05, 4.77], "O93": [9.81, 1.22, 6.71], "O94": [7.76, 8.15, 7.92], "O95": [8.93, 0.94, 9.45], "O96": [2.47, 9.24, 3.19], "O97": [2.33, 6.59, 3.86], "O98": [9.02, 2.83, 4.39], "O99": [8.3, 7.91, 0.81], "O100": [10.19, 10.05, 2.1], "O101": [0.72, 9.59, 10.2], "O102": [10.13, 3.59, 9.12], "O103": [11.84, 5.69, 8.09], "O104": [7.32, 12.11, 7.24], "O106": [2.84, 10.13, 8.36], "O107": [11.38, 5.88, 4.08], "O108": [6.66, 2.65, 11.48], "N109": [7.31, 7.72, 1.83]}}, {"charge": "−2", "unpaired_electrons": 1, "carriers": "on or beside the defect", "formation_energy_in_hse06_ev": 13.23, "formation_energy_in_r2scan_ev": 11.0, "correction_included_in_hse06_ev": 1.04, "bonds_of_the_added_N": "Ge at 1.96, Ge at 1.98, Ge at 1.98 Å", "atoms_with_most_spin": [{"atom": "N109", "spin": 0.83}, {"atom": "O67", "spin": 0.13, "from_the_added_atom_angstrom": 2.4, "bonds": "Ge at 1.81, Ge at 1.82 Å"}], "unpaired_electrons_tried_in_either_method": [1], "starts": {"HSE06": 1, "r²SCAN": 22}, "largest_force_ev_per_angstrom": 0.039, "relaxed_positions_of_atoms_that_moved_over_0.15_angstrom": {"Ge1": [2.52, 2.95, 2.82], "Ge5": [9.41, 2.98, 6.21], "Ge7": [11.34, 3.92, 8.21], "Ge8": [5.98, 1.13, 11.2], "Ge9": [8.81, 8.15, 9.34], "Ge10": [4.87, 5.88, 8.39], "Ge12": [6.55, 4.11, 6.38], "Ge16": [8.0, 3.45, 0.4], "Ge19": [2.14, 11.96, 1.8], "Ge21": [6.85, 7.24, 6.71], "Ge23": [7.94, 2.32, 3.58], "Ge26": [4.42, 10.05, 2.95], "Ge27": [8.58, 8.87, 4.74], "Ge28": [9.03, 0.51, 7.98], "Ge29": [9.49, 11.45, 3.46], "Ge30": [3.04, 0.27, 11.37], "Ge32": [6.03, 12.07, 8.11], "Ge33": [10.74, 10.45, 6.26], "Ge35": [1.02, 2.25, 10.11], "Ge36": [9.96, 2.16, 10.41], "O37": [4.46, 0.97, 12.05], "O42": [8.86, 0.83, 2.94], "O43": [11.64, 9.15, -0.03], "O44": [8.46, 9.58, 10.3], "O45": [2.46, 1.29, 10.09], "O47": [4.73, 11.99, 7.02], "O48": [8.21, 10.4, 4.04], "O49": [9.91, 11.06, 7.66], "O50": [1.81, 1.35, 2.85], "O51": [1.0, 10.72, 2.26], "O53": [7.34, 5.72, 6.07], "O54": [7.76, 5.13, 0.04], "O55": [5.86, 9.26, 11.45], "O56": [7.05, 8.33, 5.35], "O57": [7.05, 11.81, 11.4], "O58": [3.15, 5.54, 8.45], "O59": [11.5, 1.37, 10.57], "O61": [10.43, 8.36, 8.74], "O63": [7.91, 3.16, 7.04], "O64": [6.17, 10.54, 8.97], "O65": [4.94, 10.59, 4.5], "O67": [6.47, 1.34, 3.96], "O68": [5.64, 1.22, 9.49], "O71": [10.65, 4.14, 6.64], "O72": [7.98, 3.25, 2.08], "O74": [2.27, 3.58, 1.22], "O77": [4.18, 3.27, 3.15], "O79": [5.03, 3.19, 6.1], "O80": [3.89, 1.24, 4.72], "O84": [9.88, 8.97, 5.91], "O86": [0.74, 2.67, 8.43], "O87": [3.76, 11.33, 1.95], "O88": [1.81, 0.29, 0.29], "O89": [1.43, 3.68, 3.98], "O91": [5.94, 4.61, 8.05], "O92": [10.67, 11.44, 4.79], "O93": [10.05, 1.57, 7.06], "O94": [7.78, 7.97, 7.99], "O95": [8.87, 1.02, 9.65], "O96": [3.11, 8.88, 3.03], "O98": [9.42, 2.74, 4.52], "O99": [7.67, 7.84, 0.75], "O100": [10.12, 10.52, 2.09], "O102": [10.11, 3.6, 9.42], "O103": [12.12, 5.41, 8.59], "O104": [7.48, 12.34, 7.19], "O105": [0.96, 3.71, 11.06], "O107": [11.44, 5.84, 4.04], "O108": [6.61, 2.62, 11.75], "N109": [6.8, 3.65, 4.46]}}]}